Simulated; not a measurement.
{"formula": "Ba2NH", "space_group": "R-3m", "property": "point defect", "of": {"defect": "interstitial Ba"}, "method": {"name": "r²SCAN supercell at one k-point, searched from several starting structures in PBEsol, relaxed in VASP, given its energies by single points in our DFT code, corrected for its size, and set against HSE06's band edges", "program": "VASP 6.6.1 for the supercells' structures, with our DFT code for their energies, our DFT code for the band edges and the permittivity, and pydefect 0.10.1 for the correction", "known_error": "This sort of defect wasn't checked systematically, but donors' levels deeper than 0.1 eV were 0.4 eV from measured ones on average, and anion vacancies' 0.6 eV; formation energies were 0.5 eV off for Schottky and Frenkel pairs, nearly all in halides, and a like calculation of neutral oxygen vacancies was 0.8 eV off. All those tests but the oxygen vacancies' had VASP's energies for the supercells, and not our DFT code's. The cells weren't relaxed again in our DFT code, which would usually change the energies only slightly. A capture's relaxation and emission peak are more sensitive to that."}, "notes": ["Charges from +2 to −2 were calculated, in a supercell of 48 atoms whose images lie 10.8 Å apart. There, at one mean-value k-point, away from Γ, VASP relaxed ten defect structures with PBEsol, and then, with r²SCAN, the best at each charge that the defect held. A relaxation stops, often at its first step in the second functional, once it is predicted to gain under 4 meV more in the first or 8 meV in the second, and that gain is counted. One that runs out of steps may have up to 50 meV left. The size correction (after Kumagai and Oba) uses a static permittivity of 15 to 105 by axis.", "The remaining notes are on the crystal's structure and ground state.", "A real form can lie above another if it is made at high pressure or temperature. DFT can also misrank two forms, as r²SCAN puts rutile above anatase, and hcp Co above bcc.", "The gap in r²SCAN is typically 20 to 30% too narrow, by our tests."], "values": {"host_band_gap_eV": 1.98, "stable_charges": [2, 1, 0], "transition_levels": [{"charges": "+2/+1", "above_valence_band_eV": 1.46, "below_conduction_band_eV": 0.53}, {"charges": "+1/0", "above_valence_band_eV": 1.65, "below_conduction_band_eV": 0.33}], "formation_energy_with_fermi_level_at_valence_band_top_eV": {"+2": -0.17, "+1": 1.28, "0": 2.93, "-1": 5.12, "-2": 7.18}, "formation_energy_with_fermi_level_in_mid_gap_eV": 1.81, "growth_for_these_energies": {"favours_the_defect": "most", "chemical_potentials_from_elements_at_0_K_eV": {"Ba": -0.11}, "in_equilibrium_with": ["solid BaH₂ from the Materials Project", "solid Ba₂N from the Materials Project"]}, "opposite_growth": {"chemical_potentials_from_elements_at_0_K_eV": {"Ba": -0.46}, "in_equilibrium_with": ["N₂ gas at 1000 K and 1 bar", "solid BaH₂ from the Materials Project"], "adds_to_formation_energy_eV": 0.34}, "unpaired_electrons": {"+2": 0, "+1": 1, "0": 2}, "capture_of_a_carrier": {"charge_before": 1, "captures": "hole", "zero_phonon_line_eV": 1.45, "relaxation_energy_eV": 0.38, "mean_phonon_energy_meV": 55, "huang_rhys_factor": null, "classical_barrier_to_nonradiative_capture_eV": null, "emission_peak_if_radiative_eV": 1.08, "emission_width_at_300_K_eV": 0.38}}, "structure": {"cell": {"a": 4.008, "c": 20.714}, "sites": [["Ba", "6c", 0, 0, 0.2609], ["N", "3a", 0, 0, 0], ["H", "3b", 0, 0, 0.5]], "relaxed_in": "r²SCAN", "starting_structure": "a measured one from the Crystallography Open Database"}, "ground_state": {"method": "r²SCAN", "program": "our DFT code", "energy_above_hull_meV_per_atom": 13, "magnetic_order": "none"}, "notes_on_the_results": {"notes": ["Aligned by the mean electrostatic potential, HSE06's valence-band top lies 0.47 eV below r²SCAN's, and its conduction-band bottom 0.20 eV above r²SCAN's, whose gap is 1.31 eV with the supercell's settings. Unless it is said below, a deep level stays put while those edges move, so its depth changes by that edge's shift.", "The formation energies and levels are from single points in our DFT code with r²SCAN, at the same k-point, on the structures that VASP relaxed: the perfect cell's and the defect's at charges of +2, +1, 0, −1 and −2. The elements' energies are our DFT code's too, as the chemical potentials are. The structures, the spins, the orbitals that decide which states count and the relaxation that follows a capture are VASP's. So are r²SCAN's own gap and band edges above.", "No negative state was found to be stable in the gap (though the crossing (0/−1) lies only 0.21 eV inside the conduction band).", "At a charge of +2, it has 1 N at 2.39 Å and 3 H at 2.53 Å. At a charge of +1, with one unpaired electron, it has 1 N at 2.47 Å and 3 H at 2.53 to 2.59 Å. At a charge of 0, with two unpaired electrons, it has 3 H at 2.53 to 2.58 Å and 1 N at 2.59 Å.", "From its element at 0 K, whatever else that would form, it costs 0.11 eV less.", "At a charge of +1 the defect can capture a hole from the valence-band top, which frees 1.45 eV. The atoms then move, by 1.9 amu^½ Å in mass-weighted distance, and give 0.38 eV to phonons, so the emission peaks at 1.08 eV. Of that relaxation, 0.21 eV is the correction for the cell's size, mostly for the ions' polarisation beyond it. The motion and its forces are only those within the cell. By the forces that set off that motion, the phonons' mean energy is 55 meV. That makes the band 0.34 eV wide at half its height in the cold, and 0.38 eV at 300 K. The classical barrier to capture and the Huang–Rhys factor are too sensitive to the small forces that were left on the initial structure to be given. Any error in HSE06's gap passes into these energies. Stiff modes rule the phonons' mean energy, so a Huang–Rhys factor made from it would be a lower bound. In our tests in GaN, this method's emission peaks were 0.15 to 0.9 eV too low.", "H₂ and N₂ are taken as no richer than at 1000 K and 1 bar, and all else is at 0 K. With the Fermi level less than 0.09 eV above the valence-band top its energy is below zero, so it would form until it had pushed the Fermi level back.", "At a charge of −1 and −2, where it isn't stable, the last carriers may be the band's own, which only so small a cell holds near the defect. The charge +1 is stable by only 0.10 eV, which is within this method's error, so it may not be stable at all. Each charge's spin was chosen at a k-point that splits degenerate levels, and in PBEsol unless another came close there, so a higher one may be the true one. Only its likeliest places were calculated, so a lower one may have been missed. Only the nearest neighbours are listed, so longer bonds may be left out.", "The remaining notes are on the crystal's structure and ground state.", "The crystal lies 13 meV per atom above another structure of this formula, one from OQMD in space group P-3m1."]}, "run_times": {"this_property": ["Our DFT code, r²SCAN single point, 2 runs (4 atoms): 6 s (108 k-points) and 7 s (400 k-points) on 4 vCPUs (AMD EPYC).", "Our DFT code, HSE06 single point with band energies (4 atoms, 196 k-points, bands at 5 k-points): 43 s on 16 vCPUs (AMD EPYC).", "Our DFT code, r²SCAN single point with band energies (4 atoms, 196 k-points, bands at 4 k-points): 6 s on 4 vCPUs (AMD EPYC).", "Our DFT code, r²SCAN DFPT Γ-point phonons, permittivity and Born charges with their ground state (4 atoms, 196 k-points, further k-points of its own for the field's response): 27 s on 4 vCPUs (AMD EPYC).", "Our DFT code, r²SCAN DFPT Γ-point phonons with their ground state (4 atoms, 784 k-points): 12 s on 16 vCPUs (AMD EPYC).", "pydefect, finite-size charge corrections, 13 runs: 2 to 3 s each on 4 vCPUs (AMD EPYC), summing to 28 s.", "Our DFT code, r²SCAN single point, 6 runs (1 k-point): from 18 s (48 atoms) to 66 s (49 atoms, spin-polarised, charged cell) on 4 vCPUs (Intel Xeon), summing to 3.3 min.", "Its runs, timed or not, include those on the perfect crystal, and any on an element, but not those behind its hull of competing phases."]}}